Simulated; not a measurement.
{"formula": "K3Na3PbCl8", "space_group": "R-3m", "property": "Bader charges", "method": {"name": "r²SCAN+rVV10, with Bader's analysis of the density", "program": "our DFT code", "known_error": "In our tests on over 100 crystals, our DFT code's and VASP's mean charges of an element differed by 0.01 e in the median, and by about 0.3 e at most, in perchlorates, where our DFT code's match a calculation with all the electrons."}, "notes": ["Sites are numbered by element in the order of the structure's list, and are given only where an element's atoms differ by 0.05 e or more.", "A Bader charge is not an oxidation state: in a salt it's usually smaller, and in an alloy it also counts how the atoms share the space.", "Our own script averages the atoms' charges, and gives any maximum of the density on a bond between two like atoms of a non-metal or metalloid to those atoms.", "The values leave out spin–orbit coupling.", "The remaining notes are on the crystal's structure and ground state.", "Without spin–orbit coupling, the gap in r²SCAN+rVV10 of a halide of Tl or Pb is typically about 10% too narrow.", "With spin–orbit coupling a gap in r²SCAN+rVV10 is usually too narrow, so it needn't be nearer the real one than the gap without."], "values": {"mean_charges_e": {"K": 0.85, "Na": 0.89, "Pb": 1.27, "Cl": -0.81}, "charges_of_unlike_sites_e": {"Cl1": -0.86, "Cl2": -0.79}, "mean_basin_volumes_Å3": {"K": 21.0, "Na": 9.5, "Pb": 23.6, "Cl": 36.3}}, "structure": {"cell": {"a": 8.216, "c": 21.304}, "sites": [["K", "9d", 0.5, 0, 0.5], ["Na", "9e", 0.5, 0, 0], ["Pb", "3a", 0, 0, 0], ["Cl", "6c", 0, 0, 0.2598], ["Cl", "18h", 0.1689, 0.8311, 0.0743]], "relaxed_in": "r²SCAN+rVV10", "starting_structure": "a calculated one from the Alexandria database"}, "ground_state": {"method": "r²SCAN+rVV10", "program": "our DFT code", "energy_above_hull_meV_per_atom": 37, "magnetic_order": "none"}, "notes_on_the_results": {"notes": ["The basins leave out 2% of the cell, where the density is under 0.001 electrons per bohr³."]}, "run_times": {"this_property": ["Our DFT code, r²SCAN+rVV10 single point with Bader charges (15 atoms, 98 k-points): 34 s on 4 vCPUs (Intel Xeon)."]}}